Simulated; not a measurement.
{"series": "Ions by the loss of X from Sc(NH2)X2, in the gas", "what_changes": "the ligand X", "about": "These values are gathered from the members' own records, and the series may have further members that aren't given here. A pair of members is compared in the methods that have both. The methods disagree on it if two put it in opposite orders, each by more than any stated margin, and it's otherwise too close to tell if one is within that margin. Signs are counted likewise. A percentage is null where the mean size is within the margin. Agreement between methods doesn't show that they're right.", "quantities": [{"quantity": "the threshold at 0 K of dissociative attachment, with the electron on what is lost, in eV", "methods_and_checks": ["A threshold is the least energy that an electron has to bring for the parts at rest, with no barrier or resonance calculated, and a negative one means that the step gives out energy. Single points in PySCF, in a triple-zeta basis with diffuse functions (quadruple zeta for CCSD(T)), on ωB97X-D3(BJ) structures, with a shared spin–orbit shift and, unless the value is vertical, zero-point energy. A member may never have been made. Each ion has the lowest form that any start reached. Other isomers weren't searched for, and may lie lower. Thresholds of attachment aren't checked against measurements."], "members": [{"member": "e⁻ + ScH2(NH2) → ScH(NH2) + H⁻ (X = H)", "ωB97M-V": 2.4, "PBE0-D3(BJ)": 2.39, "r²SCAN-D4": 2.38, "B2GP-PLYP-D3(BJ)": 2.56, "CCSD(T)": 2.48}, {"member": "e⁻ + ScEt2(NH2) → ScEt(NH2) + C2H5⁻ (X = Et)", "note": "ScEt2(NH2) has 2 further Sc–C contacts at a bonding distance (2.56 Å) and 2 further Sc–H contacts at a bonding distance (2.25 Å).", "ωB97M-V": 3.13, "PBE0-D3(BJ)": 3.13, "r²SCAN-D4": 3.16, "B2GP-PLYP-D3(BJ)": 3.18, "CCSD(T)": 3.21}, {"member": "e⁻ + ScBr2(NH2) → ScBr(NH2) + Br⁻ (X = Br)", "ωB97M-V": 1.36, "PBE0-D3(BJ)": 1.41, "r²SCAN-D4": 1.47, "B2GP-PLYP-D3(BJ)": 1.52, "CCSD(T)": 1.5}, {"member": "e⁻ + Sc(NH2)(NEtMe)2 → Sc(NH2)(NEtMe) + NEtMe⁻ (X = NEtMe, ethylmethylamido)", "ωB97M-V": 3.16, "PBE0-D3(BJ)": 3.07, "r²SCAN-D4": 3.01, "B2GP-PLYP-D3(BJ)": 3.22}, {"member": "e⁻ + Sc(NH2)(OEt)2 → Sc(NH2)(OEt) + OEt⁻ (X = OEt, ethoxo)", "ωB97M-V": 3.42, "PBE0-D3(BJ)": 3.32, "r²SCAN-D4": 3.31, "B2GP-PLYP-D3(BJ)": 3.47, "CCSD(T)": 3.53}, {"member": "e⁻ + Sc(NH2)(OiPr)2 → Sc(NH2)(OiPr) + OiPr⁻ (X = OiPr, isopropoxo)", "ωB97M-V": 3.35, "PBE0-D3(BJ)": 3.25, "r²SCAN-D4": 3.23, "B2GP-PLYP-D3(BJ)": 3.4}], "agreement": {"margin": 0.05, "all methods": {"on_each_member's_sign": {"agree": 6, "disagree": 0}, "on_each_pair's_order": {"agree": 14, "disagree": 0, "too_close_to_tell": 1}}, "PBE0-D3(BJ) against ωB97M-V": {"on_each_member's_sign": {"agree": 6, "disagree": 0}, "on_each_pair's_order": {"agree": 14, "disagree": 0, "too_close_to_tell": 1}, "mean_difference": -0.0417, "mean_absolute_difference_as_percent_of_the_mean_size": 2.1, "mean_absolute_difference_in_changes_between_members_as_percent_of_their_mean_size": 8.6}, "r²SCAN-D4 against ωB97M-V": {"on_each_member's_sign": {"agree": 6, "disagree": 0}, "on_each_pair's_order": {"agree": 14, "disagree": 0, "too_close_to_tell": 1}, "mean_difference": -0.0433, "mean_absolute_difference_as_percent_of_the_mean_size": 3.2, "mean_absolute_difference_in_changes_between_members_as_percent_of_their_mean_size": 14.0}, "B2GP-PLYP-D3(BJ) against ωB97M-V": {"on_each_member's_sign": {"agree": 6, "disagree": 0}, "on_each_pair's_order": {"agree": 14, "disagree": 0, "too_close_to_tell": 1}, "mean_difference": 0.0883, "mean_absolute_difference_as_percent_of_the_mean_size": 3.2, "mean_absolute_difference_in_changes_between_members_as_percent_of_their_mean_size": 6.8}, "CCSD(T) against ωB97M-V": {"on_each_member's_sign": {"agree": 4, "disagree": 0}, "on_each_pair's_order": {"agree": 6, "disagree": 0}, "mean_difference": 0.102, "mean_absolute_difference_as_percent_of_the_mean_size": 4.0, "mean_absolute_difference_in_changes_between_members_as_percent_of_their_mean_size": 3.0}}}, {"quantity": "the threshold at 0 K of dissociative ionisation, in eV", "methods_and_checks": ["A threshold is the least energy that an electron has to bring for the parts at rest, with no barrier or resonance calculated, and a negative one means that the step gives out energy. Single points in PySCF, in a triple-zeta basis with diffuse functions (quadruple zeta for CCSD(T)), on ωB97X-D3(BJ) structures, with a shared spin–orbit shift and, unless the value is vertical, zero-point energy. A member may never have been made. Each ion has the lowest form that any start reached. Other isomers weren't searched for, and may lie lower. The check that follows covers only the members that are marked as within it. On 16 measured thresholds of dissociative ionisation (of halomethanes, three hydrides and three carbonyls), ωB97M-V is off by a mean of 0.25 eV (2.1%), which passes the limit of 3% that was set beforehand, as do its trends."], "members": [{"member": "e⁻ + ScH2(NH2) → ScH(NH2)⁺ (rearranged) + H + 2 e⁻ (X = H)", "note": "ScH(NH2)⁺ has 1 stretched or broken Sc–H bond (2.88 Å) and 1 new N–H contact at a bonding distance (1.02 Å). So this value isn't comparable with an intact ion's. The methods disagree on the spin of ScH(NH2)⁺: the singlet is lower in r²SCAN-D4, by up to 0.06 eV. The relaxed ScH(NH2)⁺ is taken as the triplet in every method.", "ωB97M-V": 9.47, "PBE0-D3(BJ)": 9.23, "r²SCAN-D4": 9.4, "B2GP-PLYP-D3(BJ)": 9.43, "CCSD(T)": 9.74}, {"member": "e⁻ + ScEt2(NH2) → ScEt(NH2)⁺ (rearranged) + C2H5 + 2 e⁻ (X = Et)", "note": "ScEt2(NH2) has 2 further Sc–C contacts at a bonding distance (2.56 Å) and 2 further Sc–H contacts at a bonding distance (2.25 Å). ScEt(NH2)⁺ has 1 new Sc–C contact at a bonding distance (2.48 Å) and 1 new Sc–H contact at a bonding distance (2.12 Å). So this value isn't comparable with an intact ion's.", "ωB97M-V": 8.33, "PBE0-D3(BJ)": 8.21, "r²SCAN-D4": 8.09, "B2GP-PLYP-D3(BJ)": 8.36, "CCSD(T)": 8.52}, {"member": "e⁻ + ScBr2(NH2) → ScBr(NH2)⁺ + Br + 2 e⁻ (X = Br)", "ωB97M-V": 10.98, "PBE0-D3(BJ)": 11.01, "r²SCAN-D4": 11.02, "B2GP-PLYP-D3(BJ)": 11.14, "CCSD(T)": 11.17}, {"member": "e⁻ + Sc(NH2)(NEtMe)2 → Sc(NH2)(NEtMe)⁺ (rearranged) + NEtMe + 2 e⁻ (X = NEtMe, ethylmethylamido)", "note": "Sc(NH2)(NEtMe)⁺ has 1 new Sc–C contact at a bonding distance (2.55 Å). So this value isn't comparable with an intact ion's.", "ωB97M-V": 8.95, "PBE0-D3(BJ)": 8.81, "r²SCAN-D4": 8.69, "B2GP-PLYP-D3(BJ)": 9.03}, {"member": "e⁻ + Sc(NH2)(OEt)2 → Sc(NH2)(OEt)⁺ + OEt + 2 e⁻ (X = OEt, ethoxo)", "note": "OEt keeps 1 imaginary mode, of up to 64i cm⁻¹, which pushing the atoms that way didn't remove.", "ωB97M-V": 10.58, "PBE0-D3(BJ)": 10.42, "r²SCAN-D4": 10.34, "B2GP-PLYP-D3(BJ)": 10.75, "CCSD(T)": 10.9}, {"member": "e⁻ + Sc(NH2)(OiPr)2 → Sc(NH2)(OiPr)⁺ + OiPr + 2 e⁻ (X = OiPr, isopropoxo)", "ωB97M-V": 10.65, "PBE0-D3(BJ)": 10.48, "r²SCAN-D4": 10.39, "B2GP-PLYP-D3(BJ)": 10.81}], "agreement": {"margin": 0.05, "all methods": {"on_each_member's_sign": {"agree": 6, "disagree": 0}, "on_each_pair's_order": {"agree": 14, "disagree": 0, "too_close_to_tell": 1}}, "PBE0-D3(BJ) against ωB97M-V": {"on_each_member's_sign": {"agree": 6, "disagree": 0}, "on_each_pair's_order": {"agree": 15, "disagree": 0}, "mean_difference": -0.133, "mean_absolute_difference_as_percent_of_the_mean_size": 1.5, "mean_absolute_difference_in_changes_between_members_as_percent_of_their_mean_size": 7.8}, "r²SCAN-D4 against ωB97M-V": {"on_each_member's_sign": {"agree": 6, "disagree": 0}, "on_each_pair's_order": {"agree": 14, "disagree": 0, "too_close_to_tell": 1}, "mean_difference": -0.172, "mean_absolute_difference_as_percent_of_the_mean_size": 1.9, "mean_absolute_difference_in_changes_between_members_as_percent_of_their_mean_size": 10.6}, "B2GP-PLYP-D3(BJ) against ωB97M-V": {"on_each_member's_sign": {"agree": 6, "disagree": 0}, "on_each_pair's_order": {"agree": 15, "disagree": 0}, "mean_difference": 0.0933, "mean_absolute_difference_as_percent_of_the_mean_size": 1.1, "mean_absolute_difference_in_changes_between_members_as_percent_of_their_mean_size": 7.8}, "CCSD(T) against ωB97M-V": {"on_each_member's_sign": {"agree": 4, "disagree": 0}, "on_each_pair's_order": {"agree": 6, "disagree": 0}, "mean_difference": 0.242, "mean_absolute_difference_as_percent_of_the_mean_size": 2.5, "mean_absolute_difference_in_changes_between_members_as_percent_of_their_mean_size": 5.2}}}, {"quantity": "the threshold at 0 K of dissociative attachment, with the electron on what remains, in eV", "methods_and_checks": ["A threshold is the least energy that an electron has to bring for the parts at rest, with no barrier or resonance calculated, and a negative one means that the step gives out energy. Single points in PySCF, in a triple-zeta basis with diffuse functions (quadruple zeta for CCSD(T)), on ωB97X-D3(BJ) structures, with a shared spin–orbit shift and, unless the value is vertical, zero-point energy. A member may never have been made. Each ion has the lowest form that any start reached. Other isomers weren't searched for, and may lie lower. Thresholds of attachment aren't checked against measurements."], "members": [{"member": "e⁻ + ScH2(NH2) → ScH(NH2)⁻ + H (X = H)", "note": "In the reference determinant of CCSD(T), ScH(NH2)⁻ is a mixture of spins (⟨S²⟩ is 0.53, against 0.00 for a pure singlet), which makes CCSD(T) less sure.", "ωB97M-V": 2.55, "PBE0-D3(BJ)": 2.36, "r²SCAN-D4": 2.38, "B2GP-PLYP-D3(BJ)": 2.44, "CCSD(T)": 2.42}, {"member": "e⁻ + ScEt2(NH2) → ScEt(NH2)⁻ + C2H5 (X = Et)", "note": "ScEt2(NH2) has 2 further Sc–C contacts at a bonding distance (2.56 Å) and 2 further Sc–H contacts at a bonding distance (2.25 Å).", "ωB97M-V": 2.19, "PBE0-D3(BJ)": 2.13, "r²SCAN-D4": 2.17, "B2GP-PLYP-D3(BJ)": 2.13, "CCSD(T)": 2.06}, {"member": "e⁻ + ScBr2(NH2) → ScBr(NH2)⁻ + Br (X = Br)", "note": "In the reference determinant of CCSD(T), ScBr(NH2)⁻ is a mixture of spins (⟨S²⟩ is 0.34, against 0.00 for a pure singlet), which makes CCSD(T) less sure.", "ωB97M-V": 3.53, "PBE0-D3(BJ)": 3.74, "r²SCAN-D4": 3.99, "B2GP-PLYP-D3(BJ)": 3.69, "CCSD(T)": 3.55}, {"member": "e⁻ + Sc(NH2)(NEtMe)2 → Sc(NH2)(NEtMe)⁻ + NEtMe (X = NEtMe, ethylmethylamido)", "ωB97M-V": 3.13, "PBE0-D3(BJ)": 3.07, "r²SCAN-D4": 3.08, "B2GP-PLYP-D3(BJ)": 3.21}, {"member": "e⁻ + Sc(NH2)(OEt)2 → Sc(NH2)(OEt)⁻ + OEt (X = OEt, ethoxo)", "note": "OEt keeps 1 imaginary mode, of up to 64i cm⁻¹, which pushing the atoms that way didn't remove.", "ωB97M-V": 4.31, "PBE0-D3(BJ)": 4.21, "r²SCAN-D4": 4.32, "B2GP-PLYP-D3(BJ)": 4.43, "CCSD(T)": 4.34}, {"member": "e⁻ + Sc(NH2)(OiPr)2 → Sc(NH2)(OiPr)⁻ + OiPr (X = OiPr, isopropoxo)", "ωB97M-V": 4.4, "PBE0-D3(BJ)": 4.32, "r²SCAN-D4": 4.4, "B2GP-PLYP-D3(BJ)": 4.53}], "agreement": {"margin": 0.05, "all methods": {"on_each_member's_sign": {"agree": 6, "disagree": 0}, "on_each_pair's_order": {"agree": 15, "disagree": 0}}, "PBE0-D3(BJ) against ωB97M-V": {"on_each_member's_sign": {"agree": 6, "disagree": 0}, "on_each_pair's_order": {"agree": 15, "disagree": 0}, "mean_difference": -0.0467, "mean_absolute_difference_as_percent_of_the_mean_size": 3.5, "mean_absolute_difference_in_changes_between_members_as_percent_of_their_mean_size": 12.8}, "r²SCAN-D4 against ωB97M-V": {"on_each_member's_sign": {"agree": 6, "disagree": 0}, "on_each_pair's_order": {"agree": 15, "disagree": 0}, "mean_difference": 0.0383, "mean_absolute_difference_as_percent_of_the_mean_size": 3.5, "mean_absolute_difference_in_changes_between_members_as_percent_of_their_mean_size": 20.0}, "B2GP-PLYP-D3(BJ) against ωB97M-V": {"on_each_member's_sign": {"agree": 6, "disagree": 0}, "on_each_pair's_order": {"agree": 15, "disagree": 0}, "mean_difference": 0.0533, "mean_absolute_difference_as_percent_of_the_mean_size": 3.3, "mean_absolute_difference_in_changes_between_members_as_percent_of_their_mean_size": 11.7}, "CCSD(T) against ωB97M-V": {"on_each_member's_sign": {"agree": 4, "disagree": 0}, "on_each_pair's_order": {"agree": 6, "disagree": 0}, "mean_difference": -0.0525, "mean_absolute_difference_as_percent_of_the_mean_size": 2.5, "mean_absolute_difference_in_changes_between_members_as_percent_of_their_mean_size": 8.6}}}]}